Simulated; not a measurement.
{"formula": "P4ON6", "space_group": "Pnnm", "property": "point defect", "of": {"defect": "interstitial N"}, "method": {"name": "HSE06 supercell at one k-point, with the atoms held where r²SCAN left them after a search in PBEsol, and corrected for its size", "program": "VASP 6.6.1, with our DFT code for the band gap and the permittivities, and pydefect 0.10.1 for the correction", "known_error": "This sort of defect wasn't checked systematically, but donors' levels deeper than 0.1 eV were 0.3 eV from measured ones on average, and anion vacancies' 0.5 eV."}, "notes": ["Charges from +1 to −3 were calculated, in a supercell of 88 atoms whose images lie 11.5 Å apart. There, at one mean-value k-point, away from Γ, VASP relaxed 22 defect structures with PBEsol, and then, with r²SCAN, the best at each charge that the defect held. A relaxation stops, often at its first step in the second functional, once it is predicted to gain under 4 meV more in the first or 8 meV in the second, and that gain is counted. One that runs out of steps may have up to 50 meV left. The size correction (after Kumagai and Oba) uses a static permittivity of 6.0 to 7.6 by axis.", "Each charge's spin was chosen at a k-point that splits degenerate levels, and in PBEsol unless another came close there, so a higher one may be the true one. Only its likeliest places were calculated, so a lower one may have been missed. Only the nearest neighbours are listed, so longer bonds may be left out.", "The remaining notes are on the crystal's structure and ground state.", "The gap in r²SCAN is typically 20 to 30% too narrow, by our tests."], "caution": "Some of these results are doubtful; see the notes after them.", "values": {"host_band_gap_eV": 6.02, "stable_charges": null, "transition_levels": [{"charges": "+1/0", "above_valence_band_eV": 1.49, "below_conduction_band_eV": 4.53}, {"charges": "0/-1", "above_valence_band_eV": 3.1, "below_conduction_band_eV": 2.92}, {"charges": "-1/-3", "above_valence_band_eV": 3.66, "below_conduction_band_eV": 2.36}]}, "structure": {"cell": {"a": 6.115, "b": 6.859, "c": 6.839}, "sites": [["P", "4e", 0, 0, 0.1859], ["P", "4g", 0.2057, 0.36, 0], ["O", "2c", 0, 0.5, 0], ["N", "4g", 0.1021, 0.137, 0], ["N", "8h", 0.1754, 0.8795, 0.2986]], "relaxed_in": "r²SCAN", "starting_structure": "a calculated one from the Materials Project"}, "ground_state": {"method": "r²SCAN", "program": "our DFT code", "energy_above_hull_meV_per_atom": 0, "magnetic_order": "none"}, "notes_on_the_results": {"notes": ["VASP then ran HSE06 on five of the defect's structures and on the perfect cell, with the atoms held. Those are the states that were stable in r²SCAN or might become so, and the hybrid hasn't tested any other charge. The valence-band top is the perfect cell's highest level, moved by r²SCAN's step from its k-point to the true top, and the gap of 6.0 eV is HSE06's by our DFT code.", "The study in r²SCAN has these doubts. A separate search, for the crystal's doping limits, found this defect lower, with a formation energy at the valence-band top of 2.44 eV at a charge of +3. So which charges are stable isn't settled, nor is any level or energy that this undercuts. The hybrid ran only on its structures, so a level beside a charge of +3 isn't settled here either.", "As the Fermi level rises through the gap, the defect's charge seems to go from +1 to 0, then −1, then −3. (+1/0) lies 1.49 eV above the valence-band top and 4.53 eV below the conduction-band bottom. (0/−1) lies 3.10 eV above the valence-band top and 2.92 eV below the conduction-band bottom. (−1/−3) lies 3.66 eV above the valence-band top and 2.36 eV below the conduction-band bottom. It takes more than one electron at once (negative U), and there the charge −2 lies 0.21 eV higher.", "Counting from the valence-band top, the study from r²SCAN's energies, in the same gap, has (+1/0) at 1.56 eV; (0/−1) at 3.15 eV; (−1/−3) at 3.52 eV.", "At a charge of −3, it has 2 P at 1.64 Å, and 2 P atoms have moved 0.8 Å towards it. At a charge of −1, it has 1 N at 1.44 Å and 1 P at 1.58 Å, and one N atom has moved 0.9 Å away from it. At a charge of 0, with one unpaired electron and 62% of the atoms' spin on one N, it has 1 N at 1.34 Å and 1 P at 1.63 Å, and one N atom has moved 1.1 Å away from it. At a charge of +1, it has 1 N at 1.25 Å, and one N atom has moved 0.9 Å away from it.", "At a charge of +1, HSE06 leaves a force of 1.2 eV/Å, net of any in the perfect cell, on an atom, so that state might gain up to some tenths of an eV by relaxing.", "HSE06 often makes so wide a gap too narrow, by a few tenths of an eV or, in the widest, by over 2 eV, so levels may lie further from one edge or both than is given, and one just inside the true gap may be missed."]}, "run_times": {"this_property": ["Our DFT code, r²SCAN single point (22 atoms, 36 k-points): 8 s on 4 vCPUs (AMD EPYC).", "Our DFT code, HSE06 single point with band energies (22 atoms, 3×3×3 k-mesh, bands at 7 k-points): 84 s on 16 vCPUs (AMD EPYC).", "Our DFT code, r²SCAN single point with band energies (22 atoms, 90 k-points, bands at 4 k-points): 13 s on 4 vCPUs (AMD EPYC).", "Our DFT code, r²SCAN DFPT Γ-point phonons, permittivity and Born charges with their ground state (22 atoms, 36 k-points, further k-points of its own for the field's response): 30 s on 16 vCPUs (AMD EPYC).", "pydefect, finite-size charge corrections, 28 runs: 2 to 3 s each on 4 vCPUs (AMD EPYC), summing to 59 s.", "Its runs, timed or not, include those on the perfect crystal, and the semilocal search for the defect's structures."]}}